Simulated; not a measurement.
{"series": "2 F at the O vacancy of amorphous SiO₂ in a stack of SiO₂ on the polar faces of 4H-SiC, by its depth at interface 1, the Si face, (0001), of 4H-SiC under SiO₂", "what_changes": "its depth, and with it the local bonds and strain, which differ from site to site", "about": "These values are gathered from the members' own records, and the series may have further members that aren't given here. A pair of members is compared in the methods that have both. The methods disagree on it if two put it in opposite orders, each by more than any stated margin, and it's otherwise too close to tell if one is within that margin. Signs are counted likewise. A percentage is null where the mean size is within the margin. Agreement between methods doesn't show that they're right.", "quantities": [{"quantity": "the binding energy against the free atoms or radicals, in eV, with the Fermi level at mid-gap in 4H-SiC", "methods_and_checks": ["Plane-wave PAW DFT, with waves that fade out about a cutoff of 510 eV and end at 561, the one k-point (¼, ¼, ¼) and 0.01 eV of Gaussian smearing. The meta-GGA r²SCAN and the screened hybrid HSE06 each relaxed all the atoms, at a fixed lattice. The learned potential PET-MAD proposed the forms. Each defect is in its lowest held charge, and a group such as OH is whole unless a note says otherwise. A layer's band edges are calculated apart, in the same functional on a k-mesh, and lined up by the potential at its inner atoms. They are the bulk material's, and lack a thin layer's confinement, though a monolayer's are those of the lone sheet. A crystal's have r²SCAN's shift from spin–orbit coupling, which nothing else has, and a glass's lie in the tails of its bands. Against 10 measured activation energies of H₂'s reaction with dangling bonds and of the H's loss, with zero-point terms, HSE06 was 0.35 eV off on average (16% of their size). That missed our marks, but beat predicting no change between like cases. The others' mean misses were: HISS 0.36 eV (17%), r²SCAN 0.39 eV (18%). At the Si and Ge of a channel, its barriers counted from H₂ in the gas were on average 0.33 eV too low (21%), and its energies to free an H atom 0.48 eV too high (18%). Some of the measured barriers count from H₂ dissolved in the oxide, which could move that first error by 0.1 eV (6%) either way. Those are all in Si, SiGe, SiC or SiO₂, and no other material's, passivant's or step's energy was checked. r²SCAN's anharmonic X–H stretches were on average 2.6% from 12 measured ones, some of them on free surfaces. That failed our check, as it did no better between like cases than predicting no change. Against 10 measured levels of dangling bonds at Si and SiC under SiO₂, HSE06 was 0.58 eV off on average (28% of the gap). That failed our check, as it did no better between like cases than predicting no change. On Si its +1/0 levels were on average 0.31 eV too low (28%), and its 0/−1 levels 0.13 eV too high (12%). On SiC those of a C adatom over a second-layer C, which may not be the measured centre, were 2.01 eV too high (62%). On the hollow site, which was tried afterwards, its +1/0 level was 0.43 eV too low (13%), and its 0/−1 level 0.92 eV too high (28%). Against 46 measured levels of main-group defects in bulk crystals, placed in the middle of such stacks' channels, HSE06 gave a value for 43, and was 0.13 eV off on average (7% of the gap). That missed our marks, but beat predicting no change between like cases. Against 24 measured levels of transition metals placed likewise, HSE06 was 0.18 eV off on average (13% of the gap). That passed our check. Against 9 measured levels in insulators, which are less surely assigned, HSE06 gave a value for 7, and was 0.54 eV off on average (8% of the insulator's calculated gap), mostly too low. That missed our marks, but beat predicting no change between like cases. Against 36 measured valence offsets at insulators, HSE06 was 0.73 eV off on average (36% of their size), mostly too low. That missed our marks, but beat predicting no change between like cases. HSE06's isotropic hyperfine couplings were a median of 22% from 9 measured ones. That missed our marks, but beat predicting no change between like cases. For SiO₂ on the polar faces of 4H-SiC, the HSE06 barrier for holes from 4H-SiC into amorphous SiO₂, at its (0001) face, is 0.64 eV (23%) under the median of 4 laboratories' measurements, which span 1.1 eV. For SiO₂ on the polar faces of 4H-SiC, the HSE06 barrier for electrons from the valence edge of 4H-SiC into amorphous SiO₂, at its (0001) face, is 0.72 eV (12%) under one laboratory's measurement."], "members": [{"member": "at a depth of 0.9 Å (O253, which was bonded to two Si)", "HSE06": 9.15, "HISS": 9.5, "r²SCAN": 9.6}, {"member": "at a depth of 2.6 Å (O278, which was bonded to two Si)", "HSE06": 10.08, "HISS": 10.39, "r²SCAN": 10.65}, {"member": "at a depth of 3.1 Å (O232, which was bonded to two Si)", "HSE06": 11.18, "HISS": 11.59, "r²SCAN": 11.63}, {"member": "at a depth of 5.0 Å (O221, which was bonded to two Si)", "HSE06": 11.27, "HISS": 11.8, "r²SCAN": 11.69}], "agreement": {"margin": 0.05, "all methods": {"on_each_member's_sign": {"agree": 4, "disagree": 0}, "on_each_pair's_order": {"agree": 6, "disagree": 0}}, "HISS against HSE06": {"on_each_member's_sign": {"agree": 4, "disagree": 0}, "on_each_pair's_order": {"agree": 6, "disagree": 0}, "mean_difference": 0.4, "mean_absolute_difference_as_percent_of_the_mean_size": 3.8, "mean_absolute_difference_in_changes_between_members_as_percent_of_their_mean_size": 9.7}, "r²SCAN against HSE06": {"on_each_member's_sign": {"agree": 4, "disagree": 0}, "on_each_pair's_order": {"agree": 6, "disagree": 0}, "mean_difference": 0.473, "mean_absolute_difference_as_percent_of_the_mean_size": 4.5, "mean_absolute_difference_in_changes_between_members_as_percent_of_their_mean_size": 6.0}}}, {"quantity": "the energy that passivation takes up, in eV, with atoms exchanged with their elements and the Fermi level at mid-gap in 4H-SiC", "methods_and_checks": ["Plane-wave PAW DFT, with waves that fade out about a cutoff of 510 eV and end at 561, the one k-point (¼, ¼, ¼) and 0.01 eV of Gaussian smearing. The meta-GGA r²SCAN and the screened hybrid HSE06 each relaxed all the atoms, at a fixed lattice. The learned potential PET-MAD proposed the forms. Each defect is in its lowest held charge, and a group such as OH is whole unless a note says otherwise. A layer's band edges are calculated apart, in the same functional on a k-mesh, and lined up by the potential at its inner atoms. They are the bulk material's, and lack a thin layer's confinement, though a monolayer's are those of the lone sheet. A crystal's have r²SCAN's shift from spin–orbit coupling, which nothing else has, and a glass's lie in the tails of its bands. Against 10 measured activation energies of H₂'s reaction with dangling bonds and of the H's loss, with zero-point terms, HSE06 was 0.35 eV off on average (16% of their size). That missed our marks, but beat predicting no change between like cases. The others' mean misses were: HISS 0.36 eV (17%), r²SCAN 0.39 eV (18%). At the Si and Ge of a channel, its barriers counted from H₂ in the gas were on average 0.33 eV too low (21%), and its energies to free an H atom 0.48 eV too high (18%). Some of the measured barriers count from H₂ dissolved in the oxide, which could move that first error by 0.1 eV (6%) either way. Those are all in Si, SiGe, SiC or SiO₂, and no other material's, passivant's or step's energy was checked. r²SCAN's anharmonic X–H stretches were on average 2.6% from 12 measured ones, some of them on free surfaces. That failed our check, as it did no better between like cases than predicting no change. Against 10 measured levels of dangling bonds at Si and SiC under SiO₂, HSE06 was 0.58 eV off on average (28% of the gap). That failed our check, as it did no better between like cases than predicting no change. On Si its +1/0 levels were on average 0.31 eV too low (28%), and its 0/−1 levels 0.13 eV too high (12%). On SiC those of a C adatom over a second-layer C, which may not be the measured centre, were 2.01 eV too high (62%). On the hollow site, which was tried afterwards, its +1/0 level was 0.43 eV too low (13%), and its 0/−1 level 0.92 eV too high (28%). Against 46 measured levels of main-group defects in bulk crystals, placed in the middle of such stacks' channels, HSE06 gave a value for 43, and was 0.13 eV off on average (7% of the gap). That missed our marks, but beat predicting no change between like cases. Against 24 measured levels of transition metals placed likewise, HSE06 was 0.18 eV off on average (13% of the gap). That passed our check. Against 9 measured levels in insulators, which are less surely assigned, HSE06 gave a value for 7, and was 0.54 eV off on average (8% of the insulator's calculated gap), mostly too low. That missed our marks, but beat predicting no change between like cases. Against 36 measured valence offsets at insulators, HSE06 was 0.73 eV off on average (36% of their size), mostly too low. That missed our marks, but beat predicting no change between like cases. HSE06's isotropic hyperfine couplings were a median of 22% from 9 measured ones. That missed our marks, but beat predicting no change between like cases. For SiO₂ on the polar faces of 4H-SiC, the HSE06 barrier for holes from 4H-SiC into amorphous SiO₂, at its (0001) face, is 0.64 eV (23%) under the median of 4 laboratories' measurements, which span 1.1 eV. For SiO₂ on the polar faces of 4H-SiC, the HSE06 barrier for electrons from the valence edge of 4H-SiC into amorphous SiO₂, at its (0001) face, is 0.72 eV (12%) under one laboratory's measurement."], "members": [{"member": "at a depth of 0.9 Å (O253, which was bonded to two Si)", "HSE06": -7.6, "HISS": -8.2, "r²SCAN": -7.89}, {"member": "at a depth of 2.6 Å (O278, which was bonded to two Si)", "HSE06": -8.53, "HISS": -9.1, "r²SCAN": -8.94}, {"member": "at a depth of 3.1 Å (O232, which was bonded to two Si)", "HSE06": -9.62, "HISS": -10.3, "r²SCAN": -9.91}, {"member": "at a depth of 5.0 Å (O221, which was bonded to two Si)", "HSE06": -9.72, "HISS": -10.5, "r²SCAN": -9.98}], "agreement": {"margin": 0.05, "all methods": {"on_each_member's_sign": {"agree": 4, "disagree": 0}, "on_each_pair's_order": {"agree": 6, "disagree": 0}}, "HISS against HSE06": {"on_each_member's_sign": {"agree": 4, "disagree": 0}, "on_each_pair's_order": {"agree": 6, "disagree": 0}, "mean_difference": -0.658, "mean_absolute_difference_as_percent_of_the_mean_size": 7.4, "mean_absolute_difference_in_changes_between_members_as_percent_of_their_mean_size": 9.5}, "r²SCAN against HSE06": {"on_each_member's_sign": {"agree": 4, "disagree": 0}, "on_each_pair's_order": {"agree": 6, "disagree": 0}, "mean_difference": -0.313, "mean_absolute_difference_as_percent_of_the_mean_size": 3.5, "mean_absolute_difference_in_changes_between_members_as_percent_of_their_mean_size": 6.0}}}]}